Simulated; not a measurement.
{"film": "amorphous In–Ga–Zn oxide (In:Ga:Zn = 1:1:4)", "defect": "one added H", "method": "Plane-wave PAW DFT in VASP 6.6.1, with the potentials In_d, Ga_d_GW, Zn, O and H, at 450 eV, in a periodic amorphous cell of about 72 metal atoms, made self-consistent at the one k-point (¼, ¼, ¼). Each run begins with a rough one in PBEsol, which in a charged cell gives a BRMIX warning, as it starts from neutral atoms. Every run is a single point at a structure that r²SCAN relaxed in our DFT code, in a cell that a learned potential had quenched. A defect's structure is a minimum from a search about one site. It needn't be the lowest there, nor its charge the stable one. The cell has one defect for about 100 O, and a uniform background cancels any charge. Its O are matched to the perfect film's by the least movement, which also names any vacant site, and a distance from the defect is from the nearest of that site and its H. r²SCAN and LAK are meta-GGAs, and HSE06 is a screened hybrid. A shift is a core electron's binding energy, as XPS sees it, less its element's mean in the perfect cell. An initial-state shift has no hole, and is that of the depth of r²SCAN's 1s level, for the metals too. A shift with the hole comes from the cost in total energy of taking an electron from one atom's O 1s, In 3d, Ga 2p or Zn 2p shell and out of the cell, while the valence electrons relax, without spin, and the atoms and the other core electrons are held. That cost less the 1s level's depth is set against its mean over eight O, or two atoms of that metal, drawn at random from the perfect cell, and the difference is added to the initial-state shift. A defect's cell is aligned with the perfect one on the levels of the half of the atoms that lie furthest from the defect. The atoms described are any hydroxyl's O, the nearest metal to any H on metal and, where electrons are trapped, the nearby metal or pair of metals whose spheres gain most s electrons in r²SCAN. Beside an H, those must also match the metals that hold the electrons in our DFT code. If that leaves no O or no metal, the most changed one is added, which is that within 4 Å whose 1s level the defect moves most, up or down. In, Ga and Zn count as bonded to O within 2.65, 2.35 and 2.5 Å, and to H within 2.45, 2.2 and 2.25, and H to O within 1.3.", "film's_making": "The film is modelled by 6 cubic, periodic and stoichiometric cells of 156 atoms, with no surface and no hydrogen of their own. A learned potential cooled each from a melt, at 10 K/ps from 1,900 to 700 K, at no pressure. 2 more of this film's cells were dropped for beginning to crystallise. r²SCAN relaxed the cells to zero pressure, though a cube keeps a shear stress of about 1 GPa, and aged them: it put a vacancy (neutral, and +2) or a proton at each O, or a hydride beside each metal atom, relaxed, undid that and relaxed again, and kept any form that was over 0.04 eV lower with no O–O or metal–metal bond. A wider search can still find lower ones. A sputtered or ALD film isn't made so, and its structure may differ.", "known_errors": "An initial-state shift can have the wrong sign beside a defect: in our first 450 or so defects, r²SCAN's hole added 0.4 to 1.0 eV at a hydroxyl, and took 0.3 to 1.0 eV from a metal with trapped electrons, 0.2 ± 0.1 from a hydride's metal and 0.1 ± 0.2 from an O beside a vacancy. Beside a charged defect that was alone, with no free carriers, the shifts would be roughly 0.2 eV higher for each positive charge and lower for each negative one, which can be 100% of them, and that isn't added. The few drawn atoms leave the zero of the shifts with a hole unsure by about 0.04 eV, or 8% of a shift of 0.5 eV. In five defects' cells, a cutoff of 600 eV or four k-points moved r²SCAN's shifts by at most 0.01 eV, or 2% of their mean size. Between gases, such shifts were within about 5% of those of PySCF with all electrons, though each metal had only two or three gases. No larger cell was tried, and no second code has repeated a film.", "lab_check": "Against hydroxyls' measured O 1s shifts in eight crystalline hydroxides and oxyhydroxides, r²SCAN's were 14% (0.16 eV) off on average, mostly too small, which passes our bar of 25%. LAK's and HSE06's were 12% off. In amorphous InGaZnO₄, ZnGa₂O₄ and ZnAl₂O₄, seven separations of O 1s from a metal's line, less the same in that metal's own oxide, were 92% (0.23 eV) off in r²SCAN, which misses that bar, though the sources themselves scatter by 0.1 to 0.3 eV. The shifts of metal–metal bonds in GaSe and InSe had the right sign and were 33% too small, but are too few for a test. No shift at a vacancy or a hydride was checked.", "series": "XPS shifts: added H atoms in amorphous In–Ga–Zn oxide (In:Ga:Zn = 1:1:4)", "cell": {"name": "cell 3, site 145", "atoms_with_no_defect": "In12 Ga12 Zn48 O84", "side_Å": 12.46, "film's_density_g/cm³": 5.7}, "charge": "−1", "hydrogen_is": "a hydroxyl", "atoms_within_4_Å_of_the_defect_or_described_below,_by_their_numbers_in_this_cell,_xyz_in_Å": "H 156: 0.00 0.00 0.00; O 154: 0.60 -0.66 0.46; O 145: -0.93 1.33 -0.60; Zn 58: 2.41 -0.42 -0.45; Zn 46: 0.87 0.11 2.34; Zn 42: -0.43 -2.48 0.24; Zn 27: -0.43 2.44 0.89; O 92: -0.69 1.27 2.57; O 134: -2.21 -1.97 -0.31; Zn 68: -0.33 2.14 -2.25; Ga 12: -2.84 1.02 -0.97; Zn 49: -2.28 -1.18 -2.04; O 79: 2.15 -1.48 -2.05; O 111: 2.99 1.34 -0.79; O 72: -0.94 -2.52 2.15; In 7: -2.70 -1.41 1.64; O 77: -3.36 0.46 0.79; O 138: 2.74 0.89 2.19; Zn 66: 0.80 -0.89 -3.42; O 141: 0.82 1.00 -3.50; Zn 35: 2.70 2.46 0.92; O 89: 1.08 3.54 0.77; O 98: -0.82 -1.96 -3.17; Zn 48: -2.70 1.73 2.14; Zn 45: 1.68 -3.24 -1.53; Zn 63: -2.52 0.91 -3.53", "about_this_form": ["A wider search in r²SCAN has since found a lower form at this site and charge.", "Its H is bonded as at charge +1, and metals nearby trap the two further electrons. Except in Ga-rich films with no In, such forms nearly always lie over their site's form at +1 in HSE06, even with the Fermi level at the conduction edge."], "atoms": [{"line": "O 1s of atom 154", "is": "a hydroxyl's O", "neighbours_(and_how_many_O_each_metal_has)": "Zn at 2.03 Å (4 O), Zn at 2.05 Å (4 O), Zn at 2.10 Å (4 O); H at 1.003 Å", "from_the_defect_Å": 1.0, "in_the_perfect_film": "Zn at 1.94 Å (4 O), Zn at 1.94 Å (4 O), Zn at 1.94 Å (4 O), Zn at 2.27 Å (5 O)", "moved_from_there_Å": 0.91, "initial-state_shift_in_r²SCAN_eV": 0.99, "of_which_the_change_from_the_perfect_film_eV": 1.35, "shift_with_the_hole_eV": {"r²SCAN": 1.43, "LAK": 1.55, "HSE06": 1.46}}, {"line": "Zn 2p of atom 63", "is": "a metal with a share of the trapped electrons", "neighbours": "O at 1.98, 2.01 and 2.09 Å; nearest metal Zn at 2.57 Å", "from_the_defect_Å": 4.43, "in_the_perfect_film": "O at 1.94, 1.95, 1.97 and 2.03 Å; nearest metal Zn at 2.64 Å", "moved_from_there_Å": 0.32, "s_electrons_gained_in_r²SCAN": 0.07, "initial-state_shift_in_r²SCAN_eV": 0.72, "of_which_the_change_from_the_perfect_film_eV": 0.52, "shift_with_the_hole_eV": {"r²SCAN": 0.06, "LAK": 0.03, "HSE06": -0.01}}, {"line": "Zn 2p of atom 49", "is": "a metal with a share of the trapped electrons", "neighbours": "O at 1.91, 2.01 and 2.04 Å; nearest metal Ga at 2.50 Å", "from_the_defect_Å": 3.28, "in_the_perfect_film": "O at 1.84, 1.95, 2.00 and 2.02 Å; nearest metal Ga at 3.01 Å", "moved_from_there_Å": 0.37, "s_electrons_gained_in_r²SCAN": 0.05, "initial-state_shift_in_r²SCAN_eV": 0.58, "of_which_the_change_from_the_perfect_film_eV": 0.67, "shift_with_the_hole_eV": {"r²SCAN": -0.06, "LAK": -0.13, "HSE06": -0.13}}], "other_atoms_within_4_Å": {"columns": "the atom (and its neighbours), its distance from the defect in Å, its initial-state shift in r²SCAN, and the change in that from the perfect film, in eV", "rows": ["O 145 (GaZn2) 1.73 -0.26 -0.29", "Zn 58 (4 O) 2.48 -0.11 0.30", "Zn 46 (4 O) 2.50 0.66 0.34", "Zn 42 (4 O) 2.53 0.18 0.46", "Zn 27 (4 O) 2.63 -0.14 -0.05", "O 92 (Zn4) 2.95 0.22 -0.19", "O 134 (InZn2) 2.98 -0.66 -0.04", "Zn 68 (4 O) 3.12 -0.17 0.01", "Ga 12 (4 O) 3.17 0.03 -0.04", "O 79 (Zn4) 3.32 0.12 0.12", "O 111 (Zn4) 3.37 -0.43 0.03", "O 72 (InZn3) 3.45 0.09 0.32", "In 7 (5 O) 3.46 -0.06 -0.05", "O 77 (InGaZn2) 3.48 0.21 -0.53", "O 138 (GaZn3) 3.62 0.48 0.06", "Zn 66 (4 O) 3.63 -0.07 0.12", "O 141 (Zn4) 3.73 -0.42 -0.09", "Zn 35 (5 O) 3.77 -0.29 -0.01", "O 89 (GaZn3) 3.78 -0.38 0.00", "O 98 (InZn3) 3.82 0.37 -0.03", "Zn 48 (4 O) 3.86 0.31 -0.21", "Zn 45 (4 O) 3.95 0.33 0.13"]}, "initial-state_shifts_in_r²SCAN_of_the_cell's_83_O_other_than_a_hydroxyl's": {"mean_change_from_the_perfect_film_of_the_11_within_4_Å_eV": -0.06, "greatest_eV": {"here": 0.7, "at_the_same_sites_in_the_perfect_film": 0.78}, "number_over_+0.8_eV": {"here": 0, "at_the_same_sites_in_the_perfect_film": 0}}, "rough_addition_to_the_shifts_beside_the_defect_if_it_were_alone,_with_no_background_or_free_carriers,_as_a_point_charge_in_the_film's_calculated_static_permittivity_eV": -0.23, "mean_seconds_for_one_hole_on_16_vCPUs,_with_the_last_two_starting_from_r²SCAN's_orbitals": {"the start in PBEsol": 174, "r²SCAN": 245, "LAK": 304, "HSE06": 2240}, "run_times": ["r²SCAN ground state, with core levels and field gradients, in VASP, 2 runs (156 to 157 atoms): 456 to 986 s each on 16 vCPUs (AMD EPYC).", "single points with a core hole in r²SCAN, then LAK, then HSE06, in VASP, 3 runs (157 atoms): 2,686 to 3,304 s each on 16 vCPUs (AMD EPYC).", "LAK ground state, with core levels and field gradients, in VASP (157 atoms): 696 s on 16 vCPUs (AMD EPYC).", "HSE06 ground state, with core levels and field gradients, in VASP (157 atoms): 3,082 s on 16 vCPUs (Intel Xeon)."]}